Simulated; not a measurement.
{"material": "CuAu(101) on LaScO₃(001) (orthorhombic perovskite structure)", "family": "metal films on oxides and halides", "design": {"metal": "CuAu(101)", "substrate": "LaScO3(001)"}, "interface": "CuAu(101) on LaScO₃(001) (orthorhombic perovskite structure)", "metal_structure": "L1₀", "model": "A clean film on a clean face, at 0 K. It is strained to a common cell with at least six of its atoms to a layer, and never to a smaller one or a multiple of that, even where the two lattices match, so it usually meets the face at many different sites. The work of adhesion is the work to part them, or twice the metal's surface energy if that is less. The contact angle follows from it by the Young–Dupré equation.", "method": "r²SCAN+rVV10 with PAW at 450 eV, in the DFT code. The learned potential PET-MAD searched for the face's reconstruction and the film's placing, and DFT relaxed the lowest that it found, with the ceramic's lower half held and the film's outer layers rigid. There is no dipole correction. Each material's crystal and surface energy, and an insulator's band edges, were calculated once beforehand, and aren't among this design's timed runs.", "check_against_measurements": {"summary": "The work of adhesion was compared with published wetting, mostly read at second hand (Harding 1970, Ogino 1973, Li 1992, Gladkikh 2015, and others). Nearly all is of liquid drops, whose works were divided by 0.78, the median ratio of the liquids' measured tensions to the calculated surface energies. On 46 pairs, changes were 0.73 J/m² off, against 0.84 for predicting none, but changes of substrate alone were no better than predicting none, and Fe, Co and Ni on silica came out about 1 J/m² too low. So the least change is supported only for a change of metal. A single contact angle, fitted to all pairs, does better, at 0.60. Pairs that reacted in the laboratory were left out, though some are allowed here, such as Ti on MgO. The angle was not scored, and the height and the barrier are unchecked. Three pairs that were found later, on Y₂O₃ and BaTiO₃, were missed by 0.4 to 0.6 J/m², and leave those figures nearly as they are. Only 16 of the listed crystals were compared, so the rest are unchecked, as are films of Sb, Bi and compounds.", "properties": {"work of adhesion": {"bar": "missed, with an error in a change of 0.73 J/m² where at most 0.45 was allowed, and 73% of signs right where 80% were needed", "least_change_taken_as_resolved": "0.8 J/m²"}}, "failed": {"a work of adhesion's change between two substrates": "an error in a change of 0.68 J/m², against a bar of 0.45 and 0.60 for predicting no change"}}, "known_limit": "The work to part is the strained film's, while the metal's surface energy is the unstrained one. The contact angle, the cap on the work of adhesion and any interface energy therefore mix the two, and may be biased where the strain changes the film's area by over 5%, as it does in this cell. The size of that bias wasn't calculated.", "warnings": ["The film is perfectly ordered, and none of its elements is let gather at a face. Its contact angle is only formal."], "caution": "Some of these results are doubtful; see the notes after them.", "work_of_adhesion_J_per_m2": 1.16, "work_to_part_J_per_m2": 1.16, "work_to_part_before_sides_relax_J_per_m2": 1.45, "work_to_part_by_PET_MAD_J_per_m2": 0.78, "given_back_as_sides_relax_J_per_m2": {"film": 0.12, "ceramic": 0.17}, "contact_angle_degrees": 100, "metal_surface_energy_J_per_m2": 1.41, "ceramic_surface_energy_mean_of_both_faces_J_per_m2": 1.52, "first_layer_above_highest_ceramic_atom_angstrom": 1.94, "first_layer_to_nearest_ceramic_atom": {"Au–O": {"least_angstrom": 2.43, "mean_angstrom": 3.0, "film_atoms": 10, "film_atoms_near_the_least": 1, "near_means_within_angstrom": 0.35}, "Au–La": {"least_angstrom": 3.08, "mean_angstrom": 3.54, "film_atoms": 10, "film_atoms_near_the_least": 5, "near_means_within_angstrom": 0.35}, "Au–Sc": {"least_angstrom": 3.12, "mean_angstrom": 3.8, "film_atoms": 10, "film_atoms_near_the_least": 2, "near_means_within_angstrom": 0.35}, "Cu–O": {"least_angstrom": 1.94, "mean_angstrom": 2.57, "film_atoms": 10, "film_atoms_near_the_least": 6, "near_means_within_angstrom": 0.35}, "Cu–La": {"least_angstrom": 3.27, "mean_angstrom": 3.55, "film_atoms": 10, "film_atoms_near_the_least": 6, "near_means_within_angstrom": 0.35}, "Cu–Sc": {"least_angstrom": 3.12, "mean_angstrom": 3.31, "film_atoms": 10, "film_atoms_near_the_least": 9, "near_means_within_angstrom": 0.35}}, "in_the_top_angstrom_of_a_cell_of_the_bare_face": "3 O, 2 La and 2 Sc", "area_angstrom2": 139.9, "film_principal_strains": [0.0676, 0.015], "angle_as_laid_between_film_shortest_in_plane_bond_and_face_shortest_repeat_degrees": 59.2, "k_mesh": [5, 1, 1], "electron_barrier_with_HSE06_edges_eV": 2.66, "ceramic_HSE06_gap_on_its_mesh_eV": 5.86, "barrier_range_over_the_middle_atoms_eV": 0.48, "barrier_definition": "The bulk's HSE06 conduction edge, lined up on the electrostatic potential at the slab's middle atoms, less the slab's r²SCAN+rVV10 Fermi level. The range is the span of those atoms' line-ups. That span is between single sites of a thin, relaxed slab, and isn't the mean's error. In 173 test designs the innermost atoms alone moved the mean by at most about 0.25 eV.", "bulk_HSE06_and_r2SCAN_edges_seconds_on_16_CPUs": 309, "crystals": ["LaScO₃ is indexed in Pnma, with a = 5.776 Å, b = 8.071 Å, c = 5.665 Å, as DFT relaxed it. It started from the Crystallography Open Database's entry 1532823, which PET-MAD relaxed first.", "CuAu is indexed in P4/mmm, with a = 2.845 Å, c = 3.533 Å, as DFT relaxed it. It started from the Crystallography Open Database's entry 9004223, which PET-MAD relaxed first."], "structure_relaxed_by_PET_MAD": {"cell_angstrom": [[5.776, 0.0, 0.0], [0.0, 24.214, 0.0], [0.0, 0.0, 29.877]], "elements": ["O", "O", "O", "O", "O", "O", "O", "O", "O", "La", "La", "La", "Sc", "Sc", "Sc", "Sc", "Sc", "Sc", "La", "La", "La", "O", "O", "O", "O", "O", "O", "O", "O", "O", "O", "O", "O", "O", "O", "O", "O", "O", "O", "La", "La", "La", "Sc", "Sc", "Sc", "Sc", "Sc", "Sc", "La", "La", "La", "O", "O", "O", "O", "O", "O", "O", "O", "O", "O", "O", "O", "O", "O", "O", "O", "O", "O", "La", "La", "La", "Sc", "Sc", "Sc", "Sc", "Sc", "Sc", "La", "La", "La", "O", "O", "O", "O", "O", "O", "O", "O", "O", "O", "O", "O", "O", "O", "O", "O", "O", "O", "La", "La", "La", "Sc", "Sc", "Sc", "Sc", "Sc", "Sc", "La", "La", "La", "O", "O", "O", "O", "O", "O", "O", "O", "O", "Cu", "Cu", "Cu", "Cu", "Cu", "Cu", "Cu", "Cu", "Cu", "Cu", "Au", "Au", "Au", "Au", "Au", "Au", "Au", "Au", "Au", "Au", "Cu", "Cu", "Cu", "Cu", "Cu", "Cu", "Cu", "Cu", "Cu", "Cu", "Au", "Au", "Au", "Au", "Au", "Au", "Au", "Au", "Au", "Au", "Cu", "Cu", "Cu", "Cu", "Cu", "Cu", "Cu", "Cu", "Cu", "Cu", "Au", "Au", "Au", "Au", "Au", "Au", "Au", "Au", "Au", "Au", "Cu", "Cu", "Cu", "Cu", "Cu", "Cu", "Cu", "Cu", "Cu", "Cu", "Au", "Au", "Au", "Au", "Au", "Au", "Au", "Au", "Au", "Au"], "positions_angstrom": [[3.713, 4.114, 5.5], [3.713, 12.186, 5.5], [3.713, 20.257, 5.5], [3.713, 8.003, 5.502], [3.713, 16.075, 5.502], [3.713, 24.146, 5.502], [0.271, 2.022, 5.806], [0.271, 10.094, 5.806], [0.271, 18.165, 5.806], [2.697, 6.058, 6.321], [2.697, 14.129, 6.321], [2.697, 22.2, 6.321], [5.529, 0.083, 6.372], [5.529, 8.155, 6.372], [5.529, 16.226, 6.372], [5.529, 3.96, 6.371], [5.529, 12.032, 6.371], [5.529, 20.103, 6.371], [2.684, 2.023, 6.149], [2.684, 10.094, 6.149], [2.684, 18.166, 6.149], [0.149, 6.058, 6.53], [0.149, 14.13, 6.53], [0.149, 22.201, 6.53], [1.631, 3.757, 7.514], [1.631, 11.828, 7.514], [1.631, 19.899, 7.514], [1.63, 0.295, 7.516], [1.63, 8.366, 7.516], [1.63, 16.438, 7.516], [4.666, 3.684, 8.126], [4.666, 11.755, 8.126], [4.666, 19.826, 8.126], [4.666, 0.357, 8.128], [4.666, 8.428, 8.128], [4.666, 16.499, 8.128], [3.124, 6.056, 8.607], [3.124, 14.128, 8.607], [3.124, 22.199, 8.607], [0.253, 2.021, 9.157], [0.253, 10.093, 9.157], [0.253, 18.164, 9.157], [2.876, 24.213, 9.166], [2.876, 8.07, 9.166], [2.876, 16.142, 9.166], [2.877, 4.042, 9.165], [2.877, 12.114, 9.165], [2.877, 20.185, 9.165], [5.584, 6.056, 9.18], [5.584, 14.127, 9.18], [5.584, 22.198, 9.18], [2.703, 2.02, 9.693], [2.703, 10.092, 9.693], [2.703, 18.163, 9.693], [1.18, 4.453, 10.339], [1.18, 12.525, 10.339], [1.18, 20.596, 10.339], [1.18, 7.654, 10.339], [1.18, 15.725, 10.339], [1.18, 23.796, 10.339], [4.069, 4.444, 10.866], [4.072, 12.526, 10.854], [4.082, 20.652, 10.863], [4.071, 7.617, 10.854], [4.077, 15.705, 10.855], [4.065, 23.822, 10.89], [5.584, 2.02, 11.474], [5.559, 10.069, 11.508], [5.578, 18.184, 11.54], [2.669, 6.039, 11.976], [2.649, 14.118, 11.965], [2.661, 22.219, 11.992], [5.77, 24.239, 12.053], [5.76, 8.038, 12.014], [5.754, 16.129, 12.018], [5.78, 4.022, 12.024], [5.755, 12.104, 12.011], [5.759, 20.228, 12.033], [3.152, 2.022, 12.017], [3.12, 10.08, 12.064], [3.13, 18.174, 12.115], [0.248, 6.023, 12.546], [0.196, 14.114, 12.56], [0.211, 22.247, 12.611], [1.792, 3.631, 13.101], [1.793, 11.775, 13.054], [1.813, 19.961, 13.045], [1.793, 0.39, 13.149], [1.759, 8.398, 13.104], [1.804, 16.409, 13.03], [4.556, 3.685, 13.706], [4.592, 11.757, 13.718], [4.596, 19.881, 13.767], [4.584, 0.404, 13.772], [4.585, 8.289, 13.728], [4.588, 16.506, 13.744], [3.068, 6.012, 14.476], [3.09, 14.09, 14.472], [3.099, 22.293, 14.541], [5.635, 2.114, 15.148], [5.658, 10.02, 14.979], [5.928, 18.181, 14.909], [2.751, 0.111, 14.862], [2.718, 8.073, 14.827], [2.747, 16.156, 14.791], [2.742, 4.001, 14.826], [2.721, 12.025, 14.806], [2.757, 20.196, 14.812], [5.536, 6.022, 14.839], [5.562, 14.064, 14.851], [5.576, 22.297, 14.923], [3.24, 2.055, 15.618], [3.047, 10.048, 15.177], [2.611, 18.184, 15.018], [0.941, 4.158, 15.692], [0.898, 12.084, 15.718], [0.936, 20.452, 15.709], [0.937, 7.782, 15.782], [0.918, 15.948, 15.677], [0.95, 24.313, 15.861], [6.667, 20.506, 17.681], [6.651, 16.034, 17.643], [6.636, 11.645, 17.682], [6.653, 7.135, 17.719], [6.797, 24.835, 17.769], [3.804, 20.503, 17.837], [3.778, 16.057, 17.787], [3.789, 11.607, 17.83], [3.737, 7.023, 17.874], [3.378, 26.536, 17.581], [5.174, 22.762, 18.1], [5.161, 18.278, 17.891], [5.147, 13.831, 17.952], [5.138, 9.3, 17.946], [5.008, 28.798, 17.843], [8.206, 22.704, 18.005], [8.129, 18.275, 17.816], [8.14, 13.831, 17.823], [8.12, 9.349, 17.877], [7.933, 28.94, 17.848], [6.647, 23.637, 20.082], [6.681, 18.457, 20.002], [6.673, 13.703, 20.036], [6.661, 8.875, 20.032], [6.566, 28.274, 20.009], [3.72, 23.698, 20.103], [3.7, 18.484, 20.056], [3.699, 13.723, 20.09], [3.706, 8.868, 20.073], [3.66, 28.236, 19.968], [5.226, 20.716, 20.043], [5.222, 16.049, 19.999], [5.221, 11.284, 20.011], [5.209, 6.463, 19.981], [5.138, 25.935, 19.618], [8.059, 20.783, 20.036], [8.062, 16.048, 19.979], [8.062, 11.285, 19.992], [8.047, 6.455, 20.011], [8.003, 25.918, 19.84], [6.626, 20.378, 22.16], [6.626, 15.535, 22.16], [6.626, 10.692, 22.16], [6.626, 5.849, 22.16], [6.626, 25.221, 22.16], [3.738, 20.378, 22.16], [3.738, 15.535, 22.16], [3.738, 10.692, 22.16], [3.738, 5.849, 22.16], [3.738, 25.221, 22.16], [5.182, 22.799, 22.161], [5.182, 17.956, 22.161], [5.182, 13.114, 22.161], [5.182, 8.271, 22.161], [5.182, 27.642, 22.161], [8.07, 22.799, 22.161], [8.07, 17.956, 22.161], [8.07, 13.114, 22.161], [8.07, 8.271, 22.161], [8.07, 27.642, 22.161], [6.626, 22.283, 24.376], [6.626, 17.44, 24.376], [6.626, 12.598, 24.376], [6.626, 7.755, 24.376], [6.626, 27.126, 24.376], [3.738, 22.283, 24.376], [3.738, 17.44, 24.376], [3.738, 12.598, 24.376], [3.738, 7.755, 24.376], [3.738, 27.126, 24.376], [5.182, 19.862, 24.377], [5.182, 15.019, 24.377], [5.182, 10.176, 24.377], [5.182, 5.333, 24.377], [5.182, 24.705, 24.377], [8.07, 19.862, 24.377], [8.07, 15.019, 24.377], [8.07, 10.176, 24.377], [8.07, 5.333, 24.377], [8.07, 24.705, 24.377]]}, "structure_relaxed_by_DFT": {"cell_angstrom": [[5.776, 0.0, 0.0], [0.0, 24.214, 0.0], [0.0, 0.0, 29.877]], "elements": ["O", "O", "O", "O", "O", "O", "O", "O", "O", "La", "La", "La", "Sc", "Sc", "Sc", "Sc", "Sc", "Sc", "La", "La", "La", "O", "O", "O", "O", "O", "O", "O", "O", "O", "O", "O", "O", "O", "O", "O", "O", "O", "O", "La", "La", "La", "Sc", "Sc", "Sc", "Sc", "Sc", "Sc", "La", "La", "La", "O", "O", "O", "O", "O", "O", "O", "O", "O", "O", "O", "O", "O", "O", "O", "O", "O", "O", "La", "La", "La", "Sc", "Sc", "Sc", "Sc", "Sc", "Sc", "La", "La", "La", "O", "O", "O", "O", "O", "O", "O", "O", "O", "O", "O", "O", "O", "O", "O", "O", "O", "O", "La", "La", "La", "Sc", "Sc", "Sc", "Sc", "Sc", "Sc", "La", "La", "La", "O", "O", "O", "O", "O", "O", "O", "O", "O", "Cu", "Cu", "Cu", "Cu", "Cu", "Cu", "Cu", "Cu", "Cu", "Cu", "Au", "Au", "Au", "Au", "Au", "Au", "Au", "Au", "Au", "Au", "Cu", "Cu", "Cu", "Cu", "Cu", "Cu", "Cu", "Cu", "Cu", "Cu", "Au", "Au", "Au", "Au", "Au", "Au", "Au", "Au", "Au", "Au", "Cu", "Cu", "Cu", "Cu", "Cu", "Cu", "Cu", "Cu", "Cu", "Cu", "Au", "Au", "Au", "Au", "Au", "Au", "Au", "Au", "Au", "Au", "Cu", "Cu", "Cu", "Cu", "Cu", "Cu", "Cu", "Cu", "Cu", "Cu", "Au", "Au", "Au", "Au", "Au", "Au", "Au", "Au", "Au", "Au"], "positions_angstrom": [[3.713, 4.114, 5.5], [3.713, 12.186, 5.5], [3.713, 20.257, 5.5], [3.713, 8.003, 5.502], [3.713, 16.075, 5.502], [3.713, 24.146, 5.502], [0.271, 2.022, 5.806], [0.271, 10.094, 5.806], [0.271, 18.165, 5.806], [2.697, 6.058, 6.321], [2.697, 14.129, 6.321], [2.697, 22.2, 6.321], [5.529, 0.083, 6.372], [5.529, 8.155, 6.372], [5.529, 16.226, 6.372], [5.529, 3.96, 6.371], [5.529, 12.032, 6.371], [5.529, 20.103, 6.371], [2.684, 2.023, 6.149], [2.684, 10.094, 6.149], [2.684, 18.166, 6.149], [0.149, 6.058, 6.53], [0.149, 14.13, 6.53], [0.149, 22.201, 6.53], [1.631, 3.757, 7.514], [1.631, 11.828, 7.514], [1.631, 19.899, 7.514], [1.63, 0.295, 7.516], [1.63, 8.366, 7.516], [1.63, 16.438, 7.516], [4.666, 3.684, 8.126], [4.666, 11.755, 8.126], [4.666, 19.826, 8.126], [4.666, 0.357, 8.128], [4.666, 8.428, 8.128], [4.666, 16.499, 8.128], [3.124, 6.056, 8.607], [3.124, 14.128, 8.607], [3.124, 22.199, 8.607], [0.253, 2.021, 9.157], [0.253, 10.093, 9.157], [0.253, 18.164, 9.157], [2.876, 24.213, 9.166], [2.876, 8.07, 9.166], [2.876, 16.142, 9.166], [2.877, 4.042, 9.165], [2.877, 12.114, 9.165], [2.877, 20.185, 9.165], [5.584, 6.056, 9.18], [5.584, 14.127, 9.18], [5.584, 22.198, 9.18], [2.703, 2.02, 9.693], [2.703, 10.092, 9.693], [2.703, 18.163, 9.693], [1.18, 4.453, 10.339], [1.18, 12.525, 10.339], [1.18, 20.596, 10.339], [1.18, 7.654, 10.339], [1.18, 15.725, 10.339], [1.18, 23.796, 10.339], [4.067, 4.435, 10.867], [4.072, 12.52, 10.851], [4.083, 20.656, 10.86], [4.07, 7.619, 10.853], [4.08, 15.715, 10.85], [4.063, 23.838, 10.887], [5.603, 2.021, 11.49], [5.58, 10.066, 11.537], [5.604, 18.188, 11.572], [2.682, 6.046, 11.988], [2.653, 14.123, 11.971], [2.675, 22.218, 12.008], [5.775, 24.241, 12.044], [5.765, 8.036, 12.008], [5.753, 16.128, 12.014], [5.785, 4.022, 12.016], [5.753, 12.108, 12.007], [5.764, 20.234, 12.03], [3.146, 2.018, 12.019], [3.108, 10.077, 12.091], [3.119, 18.18, 12.135], [0.227, 6.018, 12.534], [0.162, 14.115, 12.553], [0.188, 22.253, 12.602], [1.768, 3.61, 13.138], [1.778, 11.781, 13.058], [1.816, 19.994, 13.044], [1.771, 0.41, 13.173], [1.756, 8.372, 13.101], [1.802, 16.395, 13.02], [4.562, 3.715, 13.706], [4.589, 11.774, 13.724], [4.595, 19.914, 13.767], [4.569, 0.404, 13.752], [4.585, 8.274, 13.724], [4.582, 16.498, 13.74], [3.06, 6.005, 14.46], [3.061, 14.095, 14.437], [3.081, 22.306, 14.532], [5.678, 2.113, 15.086], [5.716, 10.017, 14.928], [5.933, 18.187, 14.878], [2.762, 0.116, 14.871], [2.73, 8.062, 14.832], [2.749, 16.151, 14.785], [2.765, 3.998, 14.834], [2.726, 12.038, 14.804], [2.766, 20.211, 14.823], [5.551, 6.021, 14.824], [5.546, 14.064, 14.841], [5.583, 22.305, 14.908], [3.258, 2.058, 15.623], [2.971, 10.045, 15.101], [2.599, 18.189, 14.942], [0.97, 4.161, 15.738], [0.89, 12.088, 15.708], [0.939, 20.46, 15.708], [0.931, 7.787, 15.763], [0.914, 15.956, 15.663], [0.946, 24.329, 15.855], [6.678, 20.514, 17.653], [6.67, 16.067, 17.596], [6.644, 11.695, 17.639], [6.642, 7.221, 17.69], [6.77, 24.795, 17.761], [3.806, 20.496, 17.796], [3.797, 16.086, 17.725], [3.797, 11.678, 17.779], [3.745, 7.126, 17.85], [3.423, 26.677, 17.581], [5.166, 22.748, 18.097], [5.19, 18.292, 17.869], [5.167, 13.875, 17.947], [5.154, 9.382, 17.926], [4.962, 28.883, 17.816], [8.206, 22.704, 18.008], [8.151, 18.289, 17.754], [8.155, 13.871, 17.813], [8.145, 9.412, 17.828], [7.895, 29.024, 17.78], [6.642, 23.704, 20.039], [6.7, 18.455, 19.951], [6.688, 13.751, 20.006], [6.679, 8.932, 19.988], [6.56, 28.321, 19.952], [3.726, 23.779, 20.059], [3.706, 18.504, 20.0], [3.708, 13.775, 20.063], [3.707, 8.903, 20.024], [3.63, 28.256, 19.923], [5.229, 20.693, 19.983], [5.225, 16.074, 19.932], [5.221, 11.329, 19.948], [5.221, 6.502, 19.92], [5.136, 26.001, 19.507], [8.059, 20.756, 19.974], [8.073, 16.082, 19.902], [8.068, 11.322, 19.921], [8.051, 6.481, 19.945], [7.99, 25.947, 19.78], [6.63, 20.336, 22.069], [6.63, 15.494, 22.069], [6.63, 10.651, 22.069], [6.63, 5.808, 22.069], [6.63, 25.179, 22.069], [3.742, 20.336, 22.069], [3.742, 15.494, 22.069], [3.742, 10.651, 22.069], [3.742, 5.808, 22.069], [3.742, 25.179, 22.069], [5.186, 22.758, 22.069], [5.186, 17.915, 22.069], [5.186, 13.072, 22.069], [5.186, 8.229, 22.069], [5.186, 27.601, 22.069], [8.073, 22.758, 22.069], [8.073, 17.915, 22.069], [8.073, 13.072, 22.069], [8.073, 8.229, 22.069], [8.073, 27.601, 22.069], [6.63, 22.242, 24.285], [6.63, 17.399, 24.285], [6.63, 12.556, 24.285], [6.63, 7.713, 24.285], [6.63, 27.085, 24.285], [3.742, 22.242, 24.285], [3.742, 17.399, 24.285], [3.742, 12.556, 24.285], [3.742, 7.713, 24.285], [3.742, 27.085, 24.285], [5.186, 19.82, 24.285], [5.186, 14.978, 24.285], [5.186, 10.135, 24.285], [5.186, 5.292, 24.285], [5.186, 24.663, 24.285], [8.073, 19.82, 24.285], [8.073, 14.978, 24.285], [8.073, 10.135, 24.285], [8.073, 5.292, 24.285], [8.073, 24.663, 24.285]]}, "notes_on_the_results": {"warnings": ["The first layer's atoms have moved sideways against one another by 0.6 Å in rms, so that layer has turned or rearranged under the rest of the film, and the results are for that structure. In PET-MAD this placing takes 0.78 J/m² to part, against a median of 0.73 for all 16."]}, "run_times": ["search of a film's placings with PET-MAD (200 atoms): 203 s on 16 vCPUs (Intel Xeon).", "r²SCAN+rVV10 relaxation of a slab, 5 runs (80 to 200 atoms): 114 to 602 s each on 16 vCPUs (AMD EPYC).", "r²SCAN+rVV10 levels of a slab (200 atoms): 234 s on 16 vCPUs (AMD EPYC)."]}